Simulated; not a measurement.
{"formula": "AgInTe2", "space_group": "I-42d", "property": "relaxed structure and ground state", "method": {"name": "PBE", "program": "dft", "in_general": "The crystal is relaxed with density functional theory in a plane-wave PAW code, using PBE, a GGA functional, with spin. DFT starts from a learned potential's guess (PET-MAD or PET-OMat) where that lies near the starting structure, and from the starting structure too where the guess goes far. A few collinear magnetic orders are tried wherever a moment survives, and the relaxation keeps the starting symmetry unless such an order lowers it. All this is at 0 K, for perfectly ordered crystals, without zero-point energy, spin–orbit coupling, a Hubbard U or long-range dispersion forces.", "caveats": ["Spin–orbit coupling, which is left out, may narrow or close this gap. In our tests on 257 tellurides, pooled over methods from PBE and r²SCAN to hybrids and G₀W₀, it took 0.2 eV off the gap in the median, and up to 0.6."]}, "structure": {"cell": {"a": 6.569, "c": 12.997}, "sites": [["Ag", "4a", 0, 0, 0], ["In", "4b", 0, 0, 0.5], ["Te", "8d", 0.2445, 0.25, 0.125]], "relaxed_in": "PBE", "starting_structure": "a measured one from the Crystallography Open Database", "before_relaxation": {"space_group": "I-42d", "cell": {"a": 6.467, "c": 12.633}, "sites": [["Ag", "4a", 0, 0, 0], ["In", "4b", 0, 0, 0.5], ["Te", "8d", 0.2618, 0.25, 0.125]]}}, "values": {"volume_Å3_per_atom": 35.06, "density_g_per_cm3": 5.66, "formation_energy_eV_per_atom": -0.29, "band_gap_eV": 0.05, "least_direct_gap_eV": 0.05, "magnetic_order": "none"}, "measured": ["Measured at an unlisted temperature: a = 6.467 Å and c = 12.633 Å (Kasiviswanathan et al., Journal of Materials Science Letters, 1986; COD 1509412). The relaxed volume is 6.2% larger. In the measured cell, the relaxed fractional coordinates put every atom within 0.12 Å of its measured place."], "notes_on_the_results": {"notes": ["Relaxed AgInTe₂: space group I-42d, 8 atoms in the primitive cell, 35.06 Å³ per atom, 5.66 g/cm³", "Neighbours: Ag has 4 Te at 2.81 Å [AgTe₄ tetrahedron]. In has 4 Te at 2.86 Å [InTe₄ tetrahedron]. Te has 2 Ag at 2.81 Å and 2 In at 2.86 Å.", "Formation energy: −0.290 eV per atom, from fcc Ag (space group Fm-3m), tetragonal In (space group I4/mmm) and trigonal Te (space group P3_121).", "Magnetism: no moments. No lower state came from starting with parallel spins.", "Band gap (PBE): 0.05 eV, direct, at Γ. Spin–orbit coupling, which is left out, may narrow or close this gap. In our tests on 257 tellurides, pooled over methods from PBE and r²SCAN to hybrids and G₀W₀, it took 0.2 eV off the gap in the median, and up to 0.6."]}, "run_times": {"this_calculation": ["PBE single point, 4 runs (8 atoms): from 7 s (147 k-points, light settings) to 28 s (147 k-points, spin-polarised, light settings) on 4 vCPUs (Intel Xeon), summing to 66 s.", "PBE relaxation, 2 runs (8 atoms): 32 s (147 k-points, 4 steps) and 33 s (75 k-points, 6 steps) on 4 vCPUs (Intel Xeon).", "PBE relaxation (8 atoms, 392 k-points, 2 steps): 13 s on 16 vCPUs (Intel Xeon).", "PBE single point with band energies, 4 runs (8 atoms, 144 k-points): from 8 s (bands at 3 k-points) to 28 s (bands at 90 k-points) on 4 vCPUs (AMD EPYC), summing to 66 s.", "Together these used 17 vCPU-minutes."]}}